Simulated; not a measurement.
{"formula": "AgNbO3", "space_group": "Pm-3m", "property": "Seebeck coefficient against doping and temperature", "of": {"carriers": "holes"}, "method": {"name": "Boltzmann equation at a constant relaxation time, on HSE06's bands with spin–orbit coupling, as our own script fitted them to its levels and r²SCAN's", "program": "The DFT code and BoltzTraP2 26.3.1", "known_error": "In our only tests with gaps over 1 eV in r²SCAN, on three oxides and TiCoSb, whose gaps reach 2.2 eV, it fell short of all 14 measured coefficients, typically by a third."}, "notes": ["BoltzTraP2 interpolated the bands from 191 k-points that symmetry leaves distinct, and misses further points near the edges by about 1 meV.", "Each mass is that of one parabolic band with as many holes and the same conductivity or Seebeck coefficient.", "While one sign of carrier conducts, the coefficient depends on how the relaxation time changes with energy, and not on its length. The second set of values has scattering in proportion to the density of states, which in doped crystals missed measurements by more, nearly always falling short, and sometimes had the wrong sign.", "Doping only moves the Fermi level in the static crystal's bands, which is crude at 10²¹ per cm³. Phonon drag and polarons are left out, and whether the crystal can be so doped or so heated isn't calculated.", "The remaining notes are on the crystal's structure and ground state.", "A real form can lie above another if it is made at high pressure or temperature. DFT can also misrank two forms, as r²SCAN puts rutile above anatase, and hcp Co above bcc.", "r²SCAN puts Cu's and Ag's filled d levels too high, so such a compound's gap is typically 0.8 to 1.5 eV too narrow, and can close."], "caution": "Some of these results are doubtful; see the notes after them.", "values": {"net_doping_per_cm3": [1e+18, 1e+19, 1e+20, 1e+21], "seebeck_coefficient_microvolt_per_K": {"300 K": [656, 458, 265, 109], "600 K": [778, 580, 384, 207], "900 K": [860, 662, 465, 276]}, "seebeck_coefficient_with_scattering_by_density_of_states_microvolt_per_K": {"300 K": [595, 397, 204, 48], "600 K": [690, 491, 295, 112], "900 K": [758, 560, 363, 174]}, "conductivity_over_relaxation_time_1e18_per_ohm_m_s": {"300 K": [0.017, 0.17, 1.7, 15], "600 K": [0.013, 0.13, 1.3, 12], "900 K": [0.01, 0.1, 1.0, 9.7]}, "fermi_level_below_the_valence_band_top_eV": {"300 K": [-0.13, -0.07, -0.01, 0.08], "600 K": [-0.34, -0.22, -0.1, 0.04], "900 K": [-0.57, -0.39, -0.21, -0.03]}, "conductivity_mass_in_electron_masses": {"300 K": [1.6, 1.6, 1.6, 1.9], "600 K": [2.1, 2.1, 2.1, 2.4], "900 K": [2.7, 2.7, 2.8, 2.9]}, "seebeck_mass_in_electron_masses": {"300 K": [3.5, 3.5, 3.6, 4.0], "600 K": [4.5, 4.6, 4.6, 5.1], "900 K": [5.7, 5.7, 5.7, 6.0]}, "highest_power_factor_over_relaxation_time_1e10_W_per_m_K2_s": {"300 K": 18, "600 K": 51, "900 K": 74}, "doping_at_that_power_factor_per_cm3": {"300 K": 9e+20, "600 K": 1e+21, "900 K": 1e+21}, "seebeck_coefficient_at_that_power_factor_microvolt_per_K": {"300 K": 116, "600 K": 207, "900 K": 276}, "gap_of_these_bands_eV": 2.7}, "structure": {"cell": {"a": 3.961}, "sites": [["Ag", "1a", 0, 0, 0], ["Nb", "1b", 0.5, 0.5, 0.5], ["O", "3c", 0, 0.5, 0.5]], "relaxed_in": "r²SCAN", "starting_structure": "a calculated one from the Materials Project"}, "ground_state": {"method": "r²SCAN", "program": "dft", "energy_above_hull_meV_per_atom": 45, "magnetic_order": "none"}, "notes_on_the_results": {"notes": ["The bands are r²SCAN's, corrected by a fit to HSE06's own levels at 57 k-points. Near the edges the fit misses a point that is left out of it by about 1 meV, on average.", "The bands have a gap of 2.70 eV, against a gap of 1.79 eV in r²SCAN with spin–orbit coupling.", "Within 0.3 eV of their top, the valence bands have maxima at M (3 valleys), at X (3 valleys, 0.20 eV lower) and at a point near k = (0.34, 0.34, 0.34) (8 valleys, 0.22 eV lower). Here k is in the reciprocal axes of the conventional cell. Valleys with a barrier of under 15 meV between them count as one.", "The highest power factor is sought among the dopings of 10¹⁷ to 10²¹ per cm³ that give the coefficient the carriers' own sign, and leave the Fermi level within 0.5 eV of the gap. At 600 and 900 K it is still rising at one of those limits.", "The remaining notes are on the crystal's structure and ground state.", "The crystal lies 45 meV per atom above another structure of this formula, one built by analogy in space group C2/m.", "Another structure of this formula, a measured one (COD 1100916) in space group Pbcm, lies 29 meV per atom below the crystal."]}, "run_times": {"this_property": ["r²SCAN+SOC single point with band energies, 4 runs (5 atoms, 128 k-points): from 5 s (bands at 7 k-points) to 13 s (bands at 82 k-points) on 4 vCPUs (AMD EPYC), summing to 34 s.", "r²SCAN+SOC single point with band energies (5 atoms, 128 k-points, bands at 126 k-points): 7 s on 16 vCPUs (AMD EPYC).", "Gaussian-process model of a hybrid's correction to the bands, 3 runs: 1 s each on 4 vCPUs (Intel Xeon), summing to 3 s.", "HSE06+SOC single point with band energies, 2 runs (5 atoms, 5×5×5 k-mesh, light settings): 24 s (bands at 27 k-points) and 28 s (bands at 20 k-points) on 16 vCPUs (AMD EPYC).", "BoltzTraP2, band interpolation and Boltzmann transport (5 atoms, 7 bands, 191 irreducible k-points): 6 s on 4 vCPUs (Intel Xeon).", "BoltzTraP2, band interpolation and search for valleys (5 atoms, 7 bands, 191 irreducible k-points): 3 s on 4 vCPUs (Intel Xeon).", "Together these used 19 vCPU-minutes."]}}